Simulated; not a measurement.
{"formula": "La3RuIn", "space_group": "P2_1/m", "property": "plasma frequency and Fermi velocity", "method": {"name": "r²SCAN", "program": "The DFT code and BoltzTraP2 26.3.1", "known_error": "In our tests on 28 metals, its plasma frequencies missed the measured ones by 13% in the median and were mostly too high, most of all in the magnets Fe and FeSn, at 1.7 and 2.6 times the measured."}, "notes": ["BoltzTraP2 interpolated the bands from 1434 irreducible k-points. The sums over the Fermi surface are at 300 K, without spin–orbit coupling. The plasma frequency is Drude's, unscreened. All electrons are taken to have one mean free path λ, which isn't calculated. Correlations that make electrons heavier are left out."], "caution": "The crystal's structure or ground state is in some doubt; see the notes after the results.", "values": {"plasma_frequency_eV": 2.34, "rms_fermi_velocity_1e5_m_per_s": 3.01, "resistivity_times_mean_free_path_1e-16_ohm_m2": 29.1, "lowest_plasma_frequency_eV": 2.02, "highest_plasma_frequency_eV": 2.5, "resistivity_times_mean_free_path_along_best_axis_1e-16_ohm_m2": 25.9, "resistivity_times_mean_free_path_along_worst_axis_1e-16_ohm_m2": 35.4}, "structure": {"cell": {"a": 6.17, "b": 7.341, "c": 7.143, "beta": 110.37}, "sites": [["La", "2e", 0.1631, 0.25, 0.1579], ["La", "4f", 0.2982, 0.0085, 0.714], ["Ru", "2e", 0.6432, 0.25, 0.043], ["In", "2e", 0.783, 0.25, 0.6999]], "relaxed_in": "r²SCAN", "starting_structure": "a calculated one from the Alexandria database"}, "ground_state": {"method": "r²SCAN", "program": "dft", "energy_above_hull_meV_per_atom": 50, "magnetic_order": "none"}, "notes_on_the_results": {"notes": ["The plasma frequency is 2.50 eV along b, 2.47 at 8° from c and 2.02 at 8° from the normal to the bc plane, with a root mean square of 2.34. On their own k-mesh, these sums have 0.70 states per eV and atom at the Fermi level.", "The resistivity times λ is 25.9 × 10⁻¹⁶ Ω m² at 7° from the normal to the ab plane, 27.7 along b and 35.4 at 7° from a, with a harmonic mean of 29.1.", "The remaining notes are on the crystal's structure and ground state.", "The crystal lies 50 meV per atom above another structure of this formula, one from OQMD in space group P6_3/mmc."]}, "run_times": {"this_property": ["r²SCAN single point with band energies, 7 runs (10 atoms, 160 k-points): from 11 s (bands at 207 k-points) to 55 s (bands at 1,434 k-points) on 16 vCPUs, summing to 3.5 min.", "BoltzTraP2, band interpolation and Boltzmann transport, 4 runs (10 atoms, 7 bands): from 4 s (80 irreducible k-points) to 10 s (1,434 irreducible k-points) on 4 vCPUs (AMD EPYC), summing to 23 s.", "Together these used 57 vCPU-minutes."]}}